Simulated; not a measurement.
{"formula": "V2Au3", "space_group": "P4/nmm", "property": "plasma frequency and Fermi velocity", "method": {"name": "r²SCAN", "program": "The DFT code and BoltzTraP2 26.3.1", "known_error": "In our tests on 28 metals, its plasma frequencies missed the measured ones by 13% in the median and were mostly too high, most of all in the magnets Fe and FeSn, at 1.7 and 2.6 times the measured."}, "notes": ["BoltzTraP2 interpolated the bands from 795 irreducible k-points. The sums over the Fermi surface are at 300 K, without spin–orbit coupling. The plasma frequency is Drude's, unscreened. All electrons are taken to have one mean free path λ, which isn't calculated. Correlations that make electrons heavier are left out.", "These are the figures of the magnetic order that is given, and can change much with that order.", "The remaining notes are on the crystal's structure and ground state.", "r²SCAN can give a metal moments that are too large, or that the real one lacks, and can choose the wrong order.", "r²SCAN's large moments on V made several metals' volumes over 5% too large in our tests."], "structure": {"origin_choice": 2, "cell": {"a": 3.374, "c": 14.441}, "sites": [["V", "2c", 0.25, 0.25, 0.0531], ["V", "2c", 0.25, 0.25, 0.6501], ["Au", "2c", 0.25, 0.25, 0.2534], ["Au", "2c", 0.25, 0.25, 0.4468], ["Au", "2c", 0.25, 0.25, 0.856]], "relaxed_in": "r²SCAN", "starting_structure": "a calculated one from the Open Quantum Materials Database"}, "values": {"plasma_frequency_eV": 2.64, "rms_fermi_velocity_1e5_m_per_s": 3.04, "resistivity_times_mean_free_path_1e-16_ohm_m2": 24.0, "lowest_plasma_frequency_eV": 0.53, "highest_plasma_frequency_eV": 3.21, "resistivity_times_mean_free_path_along_best_axis_1e-16_ohm_m2": 16.3, "resistivity_times_mean_free_path_along_worst_axis_1e-16_ohm_m2": 416}, "ground_state": {"method": "r²SCAN", "program": "dft", "energy_above_hull_meV_per_atom": 33, "magnetic_order": "antiferromagnetic"}, "notes_on_the_results": {"notes": ["The plasma frequency is 3.21 eV in the ab plane and 0.53 along c, with a root mean square of 2.64. On their own k-mesh, these sums have 0.47 states per eV and atom at the Fermi level.", "The resistivity times λ is 16.3 × 10⁻¹⁶ Ω m² in the ab plane and 416 along c, with a harmonic mean of 24.0."]}, "run_times": {"this_property": ["r²SCAN single point with band energies, 8 runs (10 atoms, 576 k-points, spin-polarised): from 28 s (bands at 63 k-points) to 3.4 min (bands at 330 k-points) on 16 vCPUs (Intel Xeon), summing to 14 min.", "BoltzTraP2, band interpolation and Boltzmann transport, 4 runs (10 atoms): from 4 s (10 bands, 63 irreducible k-points) to 12 s (14 bands, 795 irreducible k-points) on 4 vCPUs (AMD EPYC), summing to 29 s.", "Together these used 3.6 vCPU-hours."]}}